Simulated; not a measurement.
{"formula": "Sr2FeCuSn4", "space_group": "Amm2", "property": "magnetic moments under pressure", "method": {"name": "r²SCAN, from cells of slightly less and more volume with the shape and atoms relaxed, at 0 K", "program": "dft", "known_error": "In our tests of r²SCAN on three strongly magnetic metals, the net moment's fall with pressure was within 12% of the measured one in two of them, but three times too small in YFe₂, and in 29 crystals whose d ln m/d ln V was 1 or more, another meta-GGA found no magnetic order in half, and typically differed by a factor of two in the rest."}, "notes": ["The values leave out spin–orbit coupling.", "The remaining notes are on the crystal's structure and ground state.", "r²SCAN puts the magnetic metals Cr, Fe and Co too low in energy beside many of their compounds, so one that has been made can seem unstable, most of all where that element is among its competing phases.", "r²SCAN can give a metal moments that are too large, or that the real one lacks, and can choose the wrong order."], "values": {"log_moment_slope_with_log_volume": 0.62, "hydrostatic_bulk_modulus_GPa": 51.6}, "structure": {"cell": {"a": 4.539, "b": 4.688, "c": 19.43}, "sites": [["Sr", "2a", 0, 0, 0], ["Sr", "2b", 0.5, 0, 0.2151], ["Fe", "2a", 0, 0, 0.7881], ["Cu", "2b", 0.5, 0, 0.4343], ["Sn", "2a", 0, 0, 0.3599], ["Sn", "2a", 0, 0, 0.6542], ["Sn", "2b", 0.5, 0, 0.5659], ["Sn", "2b", 0.5, 0, 0.8605]], "relaxed_in": "r²SCAN", "starting_structure": "a calculated one from the Open Quantum Materials Database"}, "ground_state": {"method": "r²SCAN", "program": "dft", "energy_above_hull_meV_per_atom": 96, "magnetic_order": "antiferromagnetic"}, "notes_on_the_results": {"notes": ["With 2% less and more volume (steps of 0.02 in ln V), and the shape and atoms relaxed, in the same magnetic order, the pressure changes by +1.08 and −0.98 GPa, which is a bulk modulus of 51.6 GPa. Each 1% of volume changes a by 0.28%, b by 0.52% and c by 0.20%.", "The integral of the spin density's size, which is 0.43 μB per atom, changes by −1.27% when squeezed and by +1.21% when stretched, so d ln m/d ln V is 0.62."]}, "run_times": {"this_property": ["r²SCAN relaxation in a fixed cell, 7 runs (16 atoms, 210 k-points, spin-polarised): from 98 s (1 step) to 5.0 min (4 steps) on 16 vCPUs (Intel Xeon), summing to 26 min."]}}